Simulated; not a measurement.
{"formula": "La2Ag6Zn", "space_group": "P-3m1", "property": "optical response and colour of a metal", "method": {"name": "r²SCAN", "program": "dft", "known_error": "In our tests on 21 metals, its reflectance near 633 nm missed the measured one by 4 percentage points in the median, but by 19 to 28 in copper, TiN and AuAl₂, and in an earlier test by 38 in VN."}, "notes": ["The spectrum is that of independent particles, without local fields or spin–orbit coupling. The free electrons' damping isn't calculated, but taken as 0.1 eV. The transitions between bands are smeared by 0.1 eV, and their lifetimes, which would smooth peaks and dips, are left out.", "A reflectance is a flat surface's at normal incidence, and the colour is that of its mirror reflection in daylight. They and ε are means over polarisations. The film is free-standing and has that mean ε, and the sunlight is AM1.5G. The sphere is far smaller than the wavelength, and a value for a range is a mean over photon energy.", "r²SCAN puts the filled d bands of Ag too high, so any transitions from them begin too low, in a true metal by some tenths of an eV. r²SCAN misplaces the f levels of La, so the transitions from or to them are unreliable.", "The lowest plasmon is taken as the first energy at which ε₁ rises through zero with an ε₂ under 2, or under 5 if that zero is sharp. The strongest peak of energy loss can lie far higher. Over 8 eV ε₁ often grazes zero, so the plasmon can be many eV wide, and another zero could have counted. Its energy hasn't been tested against measurement."], "structure": {"cell": {"a": 6.088, "c": 6.088}, "sites": [["La", "2d", "1/3", "2/3", 0.154], ["Ag", "6i", 0.1756, 0.8244, 0.6743], ["Zn", "1a", 0, 0, 0]], "relaxed_in": "r²SCAN", "starting_structure": "a calculated one from the Alexandria database"}, "values": {"unscreened_plasma_energy_of_free_electrons_eV": 4.27, "least_unscreened_plasma_energy_over_polarisations_eV": 4.11, "polarisation_of_plasmon_and_onset": "along c", "lowest_plasmon_eV": 9.9, "interband_onset_eV": null, "reflectance_percent": {"450 nm": 52, "550 nm": 62, "633 nm": 70, "650 nm": 71}, "permittivity_at_633_nm": {"ε1": -12, "ε2": 12}, "interband_ε2": {"0.5 eV": 71, "0.75 eV": 48, "1 eV": 38, "1.25 eV": 30, "1.5 eV": 25, "2 eV": 11, "3 eV": 6.6, "5 eV": 6.9}, "plasmonic_quality_−ε1/ε2_at_633_nm": 1.1, "colour_CIELAB": {"L*": 83, "a*": 2, "b*": 10, "C*": 10}, "sunlight_absorbed_by_an_opaque_piece_percent": 33, "daylight_through_a_10_nm_film_percent": 38, "width_of_hyperbolic_range_eV": 0.0, "absorption_of_a_small_sphere_in_water_um2_per_um3": {"400 to 700 nm": 29, "700 to 1350 nm": 4.3}, "mean_interband_ε2_from_800_to_2500_nm": 40}, "ground_state": {"method": "r²SCAN", "program": "dft", "energy_above_hull_meV_per_atom": 77, "magnetic_order": "none"}, "notes_on_the_results": {"notes": ["The free electrons' plasma energy is 4.27 eV (4.1 across c and 4.6 along c). The plasmon is given for light polarised along c, where the crystal conducts best. That polarisation's ε₁ first rises through zero at 3.49 eV, but with an ε₂ of 6.0 that is too damped to count as a plasmon. The lowest zero that is sharp, or has little loss, is the plasmon at 9.90 eV.", "Up to 8 eV, the mean ε₂ of the transitions between bands has a local peak of 7.4 at 4.8 eV. For light polarised along c, the ε₂ of the transitions between bands is already over 1 at 0.3 eV, the lowest energy that is looked at, so no onset is given. A clear window, in which it stays under 1 just above the plasmon, is looked for only where the plasmon lies under 5 eV.", "At 633 nm, depending on the polarisation, it reflects 73% across c and 64% along c, a contrast of 10 points by the unrounded values.", "Between 0.5 and 5 eV, a small sphere of it in water absorbs with its most prominent peak at 3.72 eV, where its cross-section for each volume is 64 μm² per μm³ and ε is −1.3 + 4.7i for the polarisation that absorbs most. The sphere's plasmon needs ε₁ near −3.5 and a small ε₂.", "From 4.75 eV to 5.08 eV, ε₁ is negative for one polarisation and positive for another, and that is the widest of several such stretches. But to count as hyperbolic it has to be larger in size than ε₂ in both, and no such range is 0.05 eV wide. Within that stretch it comes nearest at 4.89 eV, where ε is −0.91 + 7.0i across c and 1.0 + 7.5i along c."]}, "run_times": {"this_property": ["r²SCAN single point with independent-particle optics (9 atoms, 336 k-points, 157 bands, k·p interpolation between the k-points): 2.5 min on 4 vCPUs (Intel Xeon)."]}}